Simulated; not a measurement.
{"formula": "Cu2CdSnTeSe3", "space_group": "Cm", "property": "surface energy and work function", "of": {"face": "(2 0 -1)", "terminations": ["Cu2TeSe, with CdSe2 at 2.07 Å beneath it as cut", "Sn, with CdSe2 at 0.11 Å beneath it as cut"]}, "method": {"name": "r²SCAN+rVV10 on a slab", "program": "dft", "known_error": "In our r²SCAN tests, work functions were 0.2 eV too low on average and up to 0.7 (37 faces of 16 crystals), and five elements' mean surface energies within 21% of measurement; compounds' are untested."}, "notes": ["The surface stress is rough: in our test on one face of a metal, it went from 0.8 to 1.9 N/m with the mesh and the thickness.", "The cut breaks 4.1 Cu–Se (2.42 Å), 2.1 Cd–Te (2.80 Å) and 2.1 Sn–Se (2.58 Å) bonds per nm², for the two new faces together.", "The slab's two sides differ, so its energy and stress are their means, and any pair of numbers is in the order of the terminations.", "The slab is bare and stoichiometric. A learned potential (PET-OMat) chose its cut and starting positions, from which r²SCAN+rVV10 relaxed it, with its middle held. A reconstruction may have been missed, and no other thickness was tried.", "The values leave out spin–orbit coupling.", "The remaining notes are on the crystal's structure and ground state.", "r²SCAN+rVV10 puts Cu's and Ag's filled d levels too high, so such a compound's gap is typically 0.6 to 1.1 eV too narrow, and can close."], "values": {"mean_surface_energy_J_per_m2": 0.54, "work_function_eV": [5.49, 5.07], "mean_tensile_surface_stress_averaged_over_directions_N_per_m": 0.8, "outer_atoms_move_out_from_slab_middle_A": [{"Cu": -0.6, "Se": 0.32, "Te": 0.14}, {"Sn": 0.29}]}, "structure": {"cell": {"a": 8.385, "b": 8.365, "c": 7.141, "beta": 125.45}, "sites": [["Cu", "4b", 0, 0.237, 0], ["Cd", "2a", 0.4948, 0, 0.4763], ["Sn", "2a", 0.98, 0, 0.4839], ["Te", "2a", 0.383, 0, 0.777], ["Se", "2a", 0.8825, 0, 0.7668], ["Se", "4b", 0.352, 0.257, 0.2074]], "relaxed_in": "r²SCAN+rVV10", "starting_structure": "a calculated one from the Open Quantum Materials Database", "slab": {"atoms": 24, "thickness_A": 12.6, "surface_cell": {"a": 7.17, "b": 7.17, "gamma": 108.6}}}, "ground_state": {"method": "r²SCAN+rVV10", "program": "dft", "energy_above_hull_meV_per_atom": 21, "magnetic_order": "none"}, "notes_on_the_results": {"notes": ["Another cut of this face gives 0.53 J/m², as the mean of its two sides."]}, "run_times": {"this_property": ["The learned potential PET-OMat, first guess at the structure, which DFT may not use (8 atoms): 7 s on 4 vCPUs (Intel Xeon).", "The learned potential PET-OMat, screening and relaxations of candidate slabs, 3 runs (at most 112 atoms): from 38 s (1 face) to 2.3 min (13 faces) on 16 vCPUs (Intel Xeon), summing to 4.0 min.", "r²SCAN+rVV10 relaxation in a fixed cell, 5 runs (cell with vacuum): from 82 s (24 atoms, 36 k-points, 5 steps) to 7.5 min (48 atoms, 24 k-points, 10 steps) on 16 vCPUs (AMD EPYC), summing to 18 min.", "r²SCAN+rVV10 single point, 9 runs: from 48 s (8 atoms, 1,200 k-points) to 3.2 min (16 atoms, 650 k-points) on 16 vCPUs (AMD EPYC), summing to 18 min.", "r²SCAN+rVV10 single point with band energies, 2 runs (cell with vacuum): 3.0 min (24 atoms, 100 k-points, bands at 38 k-points) and 4.7 min (48 atoms, 40 k-points, bands at 17 k-points) on 16 vCPUs (AMD EPYC).", "Together these used 13 vCPU-hours.", "These runs were for 5 cuts of its faces together."]}}